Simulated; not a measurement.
{"formula": "C16H13IN2O", "space_group": "P-1", "property": "Bader charges", "method": {"name": "r²SCAN+rVV10, with Bader's analysis of the density", "program": "our DFT code", "known_error": "In our tests on over 100 crystals, our DFT code's and VASP's mean charges of an element differed by 0.01 e in the median, and by about 0.3 e at most, in perchlorates, where our DFT code's match a calculation with all the electrons."}, "notes": ["Sites are numbered by element in the order of the structure's list, and are given only where an element's atoms differ by 0.05 e or more.", "A Bader charge is not an oxidation state: in a salt it's usually smaller, and in an alloy it also counts how the atoms share the space.", "Our own script averages the atoms' charges, and gives any maximum of the density on a bond between two like atoms of a non-metal or metalloid to those atoms.", "The values leave out spin–orbit coupling.", "The remaining notes are on the crystal's structure and ground state.", "In a crystal of molecules, the gap in r²SCAN+rVV10 was typically 35 to 45% narrower than by G₀W₀ in our tests."], "values": {"mean_charges_e": {"C": 0.14, "H": 0.1, "O": -1.19, "N": -1.23, "I": 0.1}, "charges_of_unlike_sites_e": {"C1": 1.17, "C2": -0.05, "C3": -0.02, "C4": 0.31, "C5": -0.03, "C6": 0.92, "C7": -0.03, "C8": -0.03, "C9": 0.34, "C10": -0.03, "C11": -0.04, "C12": -0.03, "C13": 0.01, "C14": -0.05, "C15": 0.0, "C16": -0.27, "H1": 0.08, "H2": 0.06, "H3": 0.04, "H4": 0.04, "H5": 0.62, "H6": 0.07, "H7": 0.03, "H8": 0.04, "H9": 0.07, "H10": 0.07, "H11": 0.08, "H12": 0.06, "H13": 0.1, "N1": -1.25, "N2": -1.2}, "mean_basin_volumes_Å3": {"C": 9.9, "H": 6.0, "O": 14.9, "N": 13.1, "I": 46.8}}, "structure": {"cell": {"a": 8.256, "b": 8.544, "c": 9.891, "alpha": 102.16, "beta": 95.86, "gamma": 95.49}, "sites": [["C", "2i", 0.0226, 0.448, 0.3224], ["C", "2i", 0.0424, 0.1913, 0.3516], ["C", "2i", 0.1166, 0.0606, 0.3778], ["C", "2i", 0.1348, 0.3689, 0.7195], ["C", "2i", 0.1362, 0.3391, 0.3593], ["C", "2i", 0.1402, 0.7946, 0.6825], ["C", "2i", 0.1845, 0.9532, 0.9309], ["C", "2i", 0.2301, 0.9313, 0.797], ["C", "2i", 0.2478, 0.5302, 0.7369], ["C", "2i", 0.2632, 0.0797, 0.036], ["C", "2i", 0.2867, 0.0812, 0.4122], ["C", "2i", 0.305, 0.36, 0.3936], ["C", "2i", 0.3557, 0.0364, 0.7696], ["C", "2i", 0.3802, 0.2286, 0.4203], ["C", "2i", 0.3893, 0.1853, 0.0099], ["C", "2i", 0.4345, 0.1614, 0.8765], ["H", "2i", 0.0465, 0.9446, 0.3705], ["H", "2i", 0.0883, 0.8702, 0.953], ["H", "2i", 0.1298, 0.3344, 0.8197], ["H", "2i", 0.1766, 0.2696, 0.6481], ["H", "2i", 0.1496, 0.7183, 0.4789], ["H", "2i", 0.2282, 0.0957, 0.1401], ["H", "2i", 0.3247, 0.5285, 0.6529], ["H", "2i", 0.3252, 0.5619, 0.837], ["H", "2i", 0.3459, -0.0212, 0.4313], ["H", "2i", 0.3759, 0.4748, 0.3974], ["H", "2i", 0.3905, 0.0195, 0.6658], ["H", "2i", 0.4501, 0.283, 0.0929], ["H", "2i", 0.5125, 0.2395, 0.4446], ["O", "2i", 0.2217, 0.7838, 0.5638], ["N", "2i", 0.0314, 0.6017, 0.3341], ["N", "2i", 0.1256, 0.6413, 0.7291], ["I", "2i", 0.3694, 0.6885, 0.1682]], "relaxed_in": "r²SCAN+rVV10", "starting_structure": "a measured one from the Crystallography Open Database"}, "ground_state": {"method": "r²SCAN+rVV10", "program": "our DFT code", "energy_above_hull_meV_per_atom": 240, "magnetic_order": "none"}, "notes_on_the_results": {"notes": ["The basins leave out 4% of the cell, where the density is under 0.001 electrons per bohr³.", "The remaining notes are on the crystal's structure and ground state.", "Its volume ends 6% smaller than in the measured structure from which it began. The calculation leaves out thermal and zero-point expansion."]}, "run_times": {"this_property": ["Our DFT code, r²SCAN+rVV10 single point with Bader charges (66 atoms, 72 k-points): 86 s on 16 vCPUs (Intel Xeon)."]}}